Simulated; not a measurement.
{"formula": "HfZrO4", "space_group": "P2_1", "property": "a dopant's or impurity's charge states, levels and formation energy", "of": {"defect": "La on Hf's site"}, "series": ["Guests on Hf's site in HfZrO4 (P2_1)", "La on Hf's site in different crystals"], "results": {"r²SCAN": {"method": {"name": "r²SCAN supercell at one k-point, searched from several starting structures in PBEsol, corrected for its size, and set against HSE06's band edges, with the energies of the states that are stable or nearly so from a larger supercell of 192 atoms", "program": "VASP 6.6.1 for the supercells and the alignment of the band edges, and our DFT code for the host's permittivities, gap in HSE06 and competing phases, with our own scripts for the search, the relaxations and the size correction", "known_error": "As it's run here, 23 levels of single acceptors were 0.20 eV from measured ones on average, or 48% of their mean depth, and mostly too deep. It gave no value for 1 more, which may be the harder ones. The tests of the method as it's run here weren't blind: the calculation, and our rules for which values count, were refined after results on those cases had been seen, though nothing was fitted to them. With earlier builds and no larger supercell, a blind test missed our pass mark on 15 acceptors, whose depths were 0.20 eV from measured ones on average (75% of the mean depth), and mostly too large. Formation energies were checked only for 8 interstitial 3d metals in Si, and were 0.43 eV (16%) from measured ones on average, and mostly too low.", "formation_energies": "They are VASP's, all lowered by 0.08 eV, which is our DFT code's difference from it on single points at a charge of −1, each with its own elements. That is because VASP's PAW files here are lighter."}, "values": {"host_band_gap_in_HSE06_eV": 5.71, "stable_charges": [1, -1], "further_charges_may_be_stable": true, "transition_levels": [{"charges": "+1/-1", "above_valence_band_eV": 0.87, "below_conduction_band_eV": 4.84}], "formation_energy_with_fermi_level_at_valence_band_top_eV": {"+1": 1.9, "-1": 3.63}, "formation_energy_with_fermi_level_in_mid_gap_eV": 0.77, "growth_for_these_energies": {"favours_the_defect": "most", "chemical_potentials_from_elements_at_0_K_eV": {"La": -8.08, "Hf": -9.21}, "in_equilibrium_with": ["the phases into which the crystal would decompose, in its place", "O₂ gas at 1000 K and 1 bar", "solid HfO₂ from the Materials Project", "solid La₂Hf₂O₇ from the Materials Project"]}}, "bader_charges": {"method": "Bader's partition of r²SCAN's density in our DFT code, on VASP's structures and spins, in units of e. They are usually much smaller than formal charges.", "by_the_cell's_charge": {"+1": {"guest": 2.17, "atom_that_it_replaces": 2.74, "nearest_neighbours": [{"element": "O", "count": 7, "mean_charge": -1.25, "in_the_perfect_crystal": -1.36}]}, "−1": {"guest": 2.14, "atom_that_it_replaces": 2.74, "nearest_neighbours": [{"element": "O", "count": 7, "mean_charge": -1.34, "in_the_perfect_crystal": -1.36}]}}}, "second_code": {"method": "Our DFT code repeated the stable states in r²SCAN as single points on VASP's structures and spins, with its own PAW files and its own energies of the elements. It then searched each for a lower electronic state, with the spin free and the atoms held. The structures, the band edges, any change in a larger supercell and any hydrogen-like estimate are taken from the first calculation, so those aren't checked.", "levels_above_valence_band": {"(+1/−1)": {"VASP_eV": 0.87, "dft_eV": 0.88, "difference_as_percent_of_the_gap": 0.3}}, "formation_energy_from_the_elements_in_mid_gap": {"VASP_eV": 1.98, "dft_eV": 1.91, "difference_as_percent": -4.0}, "search_by_charge": {"+1": "It found no state more than 0.05 eV lower.", "−1": "It found no state more than 0.05 eV lower."}}}, "HSE06": {"method": {"name": "HSE06 supercell at one k-point, with the atoms relaxed from where r²SCAN left them after a search in PBEsol, and corrected for its size, with r²SCAN's changes of energy in a larger supercell of 192 atoms", "program": "Our DFT code, after the semilocal runs in VASP 6.6.1, with our own scripts for the search, the relaxations and the size correction", "known_error": "As it's run here, 22 levels of single acceptors were 0.12 eV from measured ones on average, or 29% of their mean depth. It gave no value for 2 more, which may be the harder ones. The tests of the method as it's run here weren't blind: the calculation, and our rules for which values count, were refined after results on those cases had been seen, though nothing was fitted to them."}, "values": {"host_band_gap_eV": 5.74, "stable_charges": [1, -1], "transition_levels": [{"charges": "+1/-1", "above_valence_band_eV": 0.95, "below_conduction_band_eV": 4.78}], "further_charges_may_be_stable": true}}, "DD-RSH-CAM": {"method": {"name": "DD-RSH-CAM supercell at one k-point, with the atoms relaxed from where r²SCAN left them after a search in PBEsol, and corrected for its size, with r²SCAN's changes of energy in a larger supercell of 192 atoms", "program": "Our DFT code, after the semilocal runs in VASP 6.6.1, with our own scripts for the search, the relaxations and the size correction", "known_error": "As it's run here, 20 levels of single acceptors were 0.53 eV from measured ones on average, or 122% of their mean depth, and mostly too deep. We count that as a miss. It gave no value for 4 more, which may be the harder ones. The tests of the method as it's run here weren't blind: the calculation, and our rules for which values count, were refined after results on those cases had been seen, though nothing was fitted to them."}, "values": {"host_band_gap_eV": 6.72, "stable_charges": [1, -1], "transition_levels": [{"charges": "+1/-1", "above_valence_band_eV": 1.62, "below_conduction_band_eV": 5.1}], "further_charges_may_be_stable": true}}}, "formation_energy_from_the_elements_in_mid_gap": {"about": "The guest comes from its element at 0 K, and any atom that it replaces returns to its own, so no compound limits their chemical potentials. The Fermi level is in the middle of HSE06's gap, and each method has its own lowest charge there. The elements have r²SCAN's structures and magnetic orders in each method, but for weak moments and moves worth under 0.05 eV, and any change that r²SCAN found in a larger supercell is added in each. Unless it's noted otherwise, the r²SCAN and rev-vdW-DF2 values are VASP's, shifted by our DFT code's difference from it on single points in r²SCAN. The HSE06 value comes from the same code and supercells as its levels, with no dispersion forces. The rev-vdW-DF2 value comes from single points in VASP on r²SCAN's structures and spins, at each charge within 0.5 eV of the lowest in r²SCAN. HSE06's and rev-vdW-DF2's formation energies haven't been checked against measurements. HSE06's value rests on elemental Hf and La, and a hybrid is poorly suited to a metal with partly filled d bands.", "r²SCAN": {"program": "VASP, shifted towards our DFT code", "charge": -1, "energy_eV": 1.91}, "HSE06": {"program": "our DFT code", "charge": -1, "energy_eV": 1.81, "by_charge_with_fermi_level_at_valence_band_top_eV": {"+1": 2.77, "−1": 4.68}}, "rev-vdW-DF2": {"program": "VASP, shifted towards our DFT code", "charge": -1, "energy_eV": 1.69}, "agreement": {"on_the_sign": "they agree", "spread_eV": 0.22, "spread_as_percent_of_the_mean_size": 12}}, "explaining_quantities": {"about": "These are for the first supercell, and the charges that came out stable, except those whose energy is only an estimate. Each functional relaxes from the last one's structure, and stops once it's predicted to gain under 8 meV more (16 in r²SCAN, after its first step), so distances may be a few hundredths of an Å off its own minimum, or still the last one's. One k-point can split bonds that should be equal, by as much as 6% for a soft centre in a narrow gap, and so a splitting of that size doesn't show a real distortion. A guest's move off its site may be false too. Orbitals are Kohn–Sham ones at the supercell's one k-point, which misses the band edges, and count from that functional's own valence-band top with no correction for the cell's charge, so they aren't transition levels. The nearest atoms needn't all be bonded.", "host_band_edges_on_r²SCAN's_structure_with_the_mean_potentials_aligned": {"r²SCAN": {"valence_band_top_eV": 0.0, "conduction_band_bottom_eV": 4.57}, "HSE06": {"valence_band_top_eV": -0.73, "conduction_band_bottom_eV": 4.98}}, "host_static_permittivity_in_r²SCAN_principal_values": [20.5, 24.6, 25.8], "r²SCAN": {"moments_and_shares": "within VASP's atomic spheres", "nearest_atoms_of_the_replaced_atom_Å": {"O": [2.03, 2.11, 2.13, 2.13, 2.14, 2.23, 2.25]}, "by_charge": {"+1": {"nearest_atoms_Å": {"O": [2.3, 2.33, 2.38, 2.43, 2.46, 2.47, 2.5, 2.87]}, "guest_off_its_site_Å": 0.25, "largest_move_of_a_host_atom_Å": 0.75, "the_cell's_moment_μB": 0, "highest_filled_orbital": {"eV": -0.09, "percent_on_the_guest": 0}, "lowest_empty_orbital": {"eV": 3.17, "percent_on_the_guest": 8}}, "-1": {"no_atom_moved_in_this_functional": true, "nearest_atoms_Å": {"O": [2.21, 2.37, 2.39, 2.43, 2.44, 2.45]}, "guest_off_its_site_Å": 0.14, "largest_move_of_a_host_atom_Å": 0.31, "the_cell's_moment_μB": 0, "highest_filled_orbital": {"eV": -0.02, "percent_on_the_guest": 3}, "lowest_empty_orbital": {"eV": 4.62, "percent_on_the_guest": 0}}}}, "HSE06": {"moments_and_shares": "Hirshfeld's and Voronoi's, in our DFT code", "nearest_atoms_of_the_replaced_atom_Å": {"O": [2.04, 2.12, 2.14, 2.14, 2.14, 2.23, 2.26]}, "by_charge": {"+1": {"nearest_atoms_Å": {"O": [2.33, 2.36, 2.42, 2.44, 2.45, 2.54, 2.85]}, "guest_off_its_site_Å": 0.23, "largest_move_of_a_host_atom_Å": 0.75, "the_cell's_moment_μB": 0, "highest_filled_orbital": {"eV": -0.1, "percent_on_the_guest": 0}, "lowest_empty_orbital": {"eV": 5.03, "percent_on_the_guest": 6}}, "-1": {"nearest_atoms_Å": {"O": [2.22, 2.3, 2.38, 2.38, 2.42, 2.44, 2.45]}, "guest_off_its_site_Å": 0.14, "largest_move_of_a_host_atom_Å": 0.3, "the_cell's_moment_μB": 0, "highest_filled_orbital": {"eV": -0.06, "percent_on_the_guest": 2}, "lowest_empty_orbital": {"eV": 5.8, "percent_on_the_guest": 0}}}}, "DD-RSH-CAM": {"moments_and_shares": "Hirshfeld's and Voronoi's, in our DFT code", "nearest_atoms_of_the_replaced_atom_Å": {"O": [2.04, 2.11, 2.12, 2.12, 2.15, 2.24, 2.3]}, "by_charge": {"+1": {"nearest_atoms_Å": {"O": [2.3, 2.34, 2.35, 2.44, 2.44, 2.45, 2.56, 2.81]}, "guest_off_its_site_Å": 0.22, "largest_move_of_a_host_atom_Å": 0.77, "the_cell's_moment_μB": 0, "highest_filled_orbital": {"eV": -0.09, "percent_on_the_guest": 0}, "lowest_empty_orbital": {"eV": 6.38, "percent_on_the_guest": 5}}, "-1": {"nearest_atoms_Å": {"O": [2.22, 2.36, 2.4, 2.41, 2.45, 2.45]}, "guest_off_its_site_Å": 0.14, "largest_move_of_a_host_atom_Å": 0.3, "the_cell's_moment_μB": 0, "highest_filled_orbital": {"eV": -0.06, "percent_on_the_guest": 1}, "lowest_empty_orbital": {"eV": 6.78, "percent_on_the_guest": 0}}}}}, "structure": {"host": {"relaxed_in": "r²SCAN", "relaxed_by": "our DFT code", "cell": {"a": 5.051, "b": 5.078, "c": 5.266, "beta": 90.03}, "sites": [["Hf", "2a", 0.2324, 0, 0.032], ["Zr", "2a", 0.234, 0.501, 0.4687], ["O", "2a", 0.0368, 0.2497, 0.7328], ["O", "2a", 0.0386, 0.7501, 0.7708], ["O", "2a", 0.428, 0.1385, 0.3663], ["O", "2a", 0.4337, 0.6431, 0.1328]], "starting_structure": "an ordered model of a disordered alloy, made by putting other elements into a structure from the Materials Project or the Crystallography Open Database and relaxing it with the learned potential PET-OMat"}, "defect_in_r²SCAN": {"supercell_vectors_Å": [[-0.005, 0.0, 10.532], [10.099, 0.0, 5.265], [-0.002, 10.155, 5.266]], "the_16_nearest_atoms_from_the_guest_by_charge_Å": {"+1": [["O", -1.29, -1.34, -1.35], ["O", 0.9, 0.83, 1.99], ["O", 0.92, -2.04, 0.81], ["O", -1.29, 1.37, -1.54], ["O", -1.54, -1.3, 1.4], ["O", -1.65, 1.34, 1.26], ["O", 2.19, 0.77, -0.94], ["O", 1.39, -1.77, -1.79], ["O", 0.81, 3.27, 0.68], ["O", 0.69, 0.76, -3.29], ["Zr", -0.19, -2.56, 2.46], ["Zr", -0.22, 2.56, 2.48], ["Hf", -2.52, 2.54, -0.2], ["Hf", -2.54, -2.55, -0.19], ["Zr", -2.57, 0.01, -2.53], ["Hf", 2.57, -2.58, -0.19]], "-1": [["O", 1.84, 0.9, -0.84], ["O", -1.21, -1.34, -1.4], ["O", 0.98, 0.85, 1.98], ["O", 0.98, -2.05, 0.73], ["O", -1.56, 1.39, 1.24], ["O", -1.21, 1.39, -1.6], ["O", -1.52, -1.33, 1.39], ["O", 1.55, -1.69, -1.9], ["Zr", -0.09, -2.54, 2.43], ["O", 0.96, 3.32, 0.63], ["Hf", -2.47, -2.53, -0.24], ["Hf", -2.43, 2.57, -0.24], ["Zr", -0.08, 2.6, 2.41], ["O", 0.89, 0.74, -3.37], ["Zr", -2.48, 0.03, -2.58], ["O", -3.46, 0.76, -0.76]]}}}, "notes": {"on all the methods": ["Charges from +1 to −1 were calculated, in a supercell of 96 atoms whose images lie 10.5 Å apart. There, at one mean-value k-point, away from Γ, VASP relaxed 61 defect structures with PBEsol, and then, with r²SCAN, the best at each charge that the defect held. A relaxation stops, often at its first step in the second functional, once it is predicted to gain under 4 meV more in the first or 8 meV in the second (16 after its first step), and that gain is counted. One that runs out of steps may have up to 50 meV left. The size correction (after Kumagai and Oba) uses a static permittivity of 20 to 26 by axis. Of the structures in PBEsol, 16 began from random distortions, at charges of +1 and −1, and ten of these came to no usable end. Where PBEsol left other forms near the best there, the lowest few were relaxed in r²SCAN too. Last, at +1, 16 in PBEsol began with two of the host's O atoms joined. That stage, with its finds carried to nearby charges, lowered the first supercell's own state by 0.78 eV at +1.", "This La has no valence electron left to give once the defect's charge is −1, so at +1 the further holes are on the host's atoms.", "Only the nearest neighbours are listed, so longer bonds may be left out.", "Every value leaves out spin–orbit coupling, which in r²SCAN narrows the host's gap by 0.03 eV (1%).", "The host was relaxed with its symmetry kept. On a coarser k-mesh that both codes took, VASP's gap with the supercell's PAW files differs from our DFT code's in HSE06 by −0.027 eV (−0.5%), and in DD-RSH-CAM by −0.045 eV (−0.7%). The conduction-band bottom is set by our DFT code's gap, so depths below it from VASP's cells would change by as much against VASP's own.", "DD-RSH-CAM's share of exact exchange comes from the electronic permittivity in r²SCAN, and wasn't made self-consistent. Fitted to the screening in the random-phase approximation on r²SCAN's bands, its inverse range is 1.51 Å⁻¹.", "The search can still miss a lower structure. In 91 settled defects of a random sample, twelve further random starting structures at each charge that they held lowered the least energy at some Fermi level by over 0.1 eV in 11, in r²SCAN's first supercell. The median of those falls was 0.4 eV (17% of the gap), and the largest 1.9 eV. Counting unstable charges too, 27 of 424 states fell by over 0.1 eV. This record's values include no such further random structures.", "To scale any error here, 0.1 eV is 1.8% of this crystal's gap in HSE06. The tests and other runs of ours that the methods' notes cite mostly used earlier builds of the programs."], "on r²SCAN": ["Aligned by the mean electrostatic potential, HSE06's valence-band top lies 0.73 eV below r²SCAN's, and its conduction-band bottom 0.41 eV above r²SCAN's, whose gap is 4.57 eV with the supercell's settings. Unless it is said below, a deep level stays put while those edges move, so its depth changes by that edge's shift.", "With r²SCAN, VASP also relaxed the states that are stable or nearly so in a larger supercell, of 192 atoms whose images lie 14.3 Å apart, and corrected them likewise. That changed their energies by 0.00 eV at +1, −0.02 eV at 0, −0.03 eV at 0 with the hole trapped and −0.06 eV at −1. The results include those changes, while the structures and the relaxation that follows a capture are the first cell's. Any other charge takes the change of the nearest one that was repeated without a trapped carrier. Counting from the valence-band top, the first cell alone gave (+1/−1) at 0.89 eV.", "The level (+1/−1) takes more than one electron at once, but there the charge 0 lies 0.09 eV higher with its hole self-trapped (and its self-interaction taken out), so near that a negative U isn't shown.", "At a charge of −1, it has 7 O at 2.21 to 2.45 Å, where Hf had 7 O at 2.03 to 2.25 Å. At a charge of +1, it has 7 O at 2.30 to 2.50 Å, where Hf had 7 O at 2.03 to 2.25 Å, and lies 0.3 Å off the site, and one O atom has moved 0.7 Å away from the defect's site, and two O have formed a bond of 1.50 Å.", "These energies put the crystal 19 meV per atom above its competing phases of other formulas, which is within the functional's error, so it is taken as level with them, which narrows the chemical potentials' range or fixes them.", "The following capture's numbers are only for information, and aren't settled, since one of its two states is never stable. At a charge of 0 the defect can capture an electron from the conduction-band bottom, which frees 4.93 eV. The atoms then move, by 2.4 amu^½ Å in mass-weighted distance, and give 1.16 eV to phonons, so the emission peaks at 3.76 eV. Of that relaxation, 0.31 eV is the correction for the cell's size, mostly for the ions' polarisation beyond it. The motion and its forces are only those within the cell. By the forces that set off that motion, the phonons' mean energy is 56 meV, and so the Huang–Rhys factor is 21. That makes the band 0.60 eV wide at half its height in the cold, and 0.67 eV at 300 K. The two states' parabolas cross 3.0 eV up, which is the classical barrier to capture without light. Any error in HSE06's gap passes into these energies. This capture is at the level (0/−1), 0.78 eV above the valence-band top and 4.93 eV below the conduction-band bottom. That isn't among the levels above, since the state at a charge of 0 misses being stable by 0.09 eV where it comes nearest. In that state the hole traps itself. It is shared by two O, which close from 2.67 to 2.35 Å and hold 43% and 35% of its orbital.", "Where La has a partly filled d or f shell, its levels are less sure, since r²SCAN misplaces such a shell.", "With the Fermi level at the valence-band top, the formation energy is 2.85 eV at a charge of 0. By these runs that charge is never stable.", "O₂ is taken as no richer than at 1000 K and 1 bar, and all else is at 0 K. With the Fermi level less than 2.08 eV below the conduction-band bottom its energy is below zero, so it would form until it had pushed the Fermi level back.", "HSE06 often makes so wide a gap too narrow, by a few tenths of an eV or, in the widest, by over 2 eV, so levels may lie further from one edge or both than is given, and one just inside the true gap may be missed. The edges' error also passes into the formation energies of charged states, and of those with a shallow or localised carrier.", "The chemical potentials rest on energies at 0 K in r²SCAN, by our DFT code, of the elements, the host and any competing phases, each relaxed within its symmetry and searched for lower magnetic states in small cells. Those phases were picked from lists of known and predicted crystals by earlier calculations and learned potentials' estimates, so one may have been missed. Unmeasured cells that seem to be only the host with a little of the guest weren't counted."], "on HSE06": ["Our DFT code then relaxed the perfect cell and four of the defect's structures in HSE06, on the same lattice. The perfect cell's atoms moved by up to 0.02 Å, which gained 0.13 eV, and the defect's structures were given the same moves beforehand. The valence-band top and the gap of 5.74 eV are HSE06's by our DFT code for the crystal's own cell, whose atoms were relaxed likewise, but on a k-mesh and with its symmetry kept. That widened the gap by 0.03 eV.", "At each structure's end our DFT code searched for a lower electronic state, with the net spin free. The atoms were held in that search, so it can miss a state that is lower only once they have moved. For the states that count it found none more than 0.03 eV lower.", "With r²SCAN, VASP also relaxed the states that are stable or nearly so in a larger supercell, of 192 atoms whose images lie 14.3 Å apart, and corrected them likewise. That changed their energies by 0.00 eV at +1, −0.03 eV at 0 and −0.06 eV at −1. HSE06 wasn't run in that cell, and its energies at those charges are given the same changes. Any other charge takes the change of the nearest one that was repeated without a trapped carrier. Where its own hole is spread and not trapped, that state takes the change of the one without it.", "As the Fermi level rises through the gap, the defect's charge goes from +1 to −1. (+1/−1) lies 0.95 eV above the valence-band top and 4.78 eV below the conduction-band bottom. It takes more than one electron at once (negative U), and there the charge 0 lies 0.28 eV higher.", "Counting from the valence-band top, the study from r²SCAN's energies, in HSE06's gap of 5.71 eV on r²SCAN's structure, has (+1/−1) at 0.87 eV.", "At a charge of −1, it has 7 O at 2.22 to 2.45 Å, where Hf had 7 O at 2.04 to 2.26 Å.", "The defect's own relaxation in HSE06 gained 0.05 eV at +1, 0.37 eV at 0 and 0.01 eV at −1.", "The following capture's numbers are only for information, and aren't settled, since one of its two states isn't counted as stable. At a charge of 0 the defect can capture an electron from the conduction-band bottom, which frees 5.06 eV. The atoms then move, by 2.9 amu^½ Å in mass-weighted distance, and give 1.29 eV to phonons, so the emission peaks at 3.77 eV. Of that relaxation, 0.29 eV is the correction for the cell's size, mostly for the ions' polarisation beyond it. The motion and its forces are only those within the cell. By the forces that set off that motion, the phonons' mean energy is 54 meV, and so the Huang–Rhys factor is 24. That makes the band 0.62 eV wide at half its height in the cold, and 0.70 eV at 300 K. The two states' parabolas cross 2.7 eV up, which is the classical barrier to capture without light. Any error in HSE06's gap passes into these energies. This capture is at the level (0/−1), 0.68 eV above the valence-band top and 5.06 eV below the conduction-band bottom. That isn't among the levels above, since the state at a charge of 0 misses being stable by 0.28 eV where it comes nearest. In that state, with one unpaired electron and 86% of the atoms' spin on two O, it has 7 O at 2.21 to 2.50 Å, where Hf had 7 O at 2.04 to 2.26 Å.", "Where La has a partly filled d or f shell, its levels are less sure, since its starting structures and spins come from semilocal functionals, and a hybrid too can misplace such a shell.", "HSE06 often makes so wide a gap too narrow, by a few tenths of an eV or, in the widest, by over 2 eV, so levels may lie further from one edge or both than is given, and one just inside the true gap may be missed.", "The search didn't go past a charge of +1, at which two O are bonded to each other. Such a state can often take a further hole, so a higher charge may be stable."], "on DD-RSH-CAM": ["Our DFT code then relaxed the perfect cell and four of the defect's structures in DD-RSH-CAM, on the same lattice. The perfect cell's atoms moved by up to 0.06 Å, which gained 0.25 eV, and the defect's structures were given the same moves beforehand. The valence-band top and the gap of 6.72 eV are DD-RSH-CAM's by our DFT code for the crystal's own cell, whose atoms were relaxed likewise, but on a k-mesh and with its symmetry kept. That widened the gap by 0.06 eV. DD-RSH-CAM's share of exact exchange falls from 100% at short range to 20% at long range, which is the inverse of the crystal's electronic permittivity, and is half way between at 0.3 Å. Where a band edge is made of d levels whose shell isn't full, DD-RSH-CAM's gap can be far too wide: by 1 to 3 eV in the monoxides from MnO to NiO (Liu et al., 2020, J. Phys.: Condens. Matter 32, 015502). In our tests it is 0.7 eV too wide in TiO₂, whose shell is empty, and in LiCoO₂, whose cobalt has no moment, it is 6.5 eV where HSE06 gives 4.2.", "At each structure's end our DFT code searched for a lower electronic state, with the net spin free. The atoms were held in that search, so it can miss a state that is lower only once they have moved. For the states that count it found none more than 0.03 eV lower.", "With r²SCAN, VASP also relaxed the states that are stable or nearly so in a larger supercell, of 192 atoms whose images lie 14.3 Å apart, and corrected them likewise. That changed their energies by 0.00 eV at +1, −0.03 eV at 0 and −0.06 eV at −1. DD-RSH-CAM wasn't run in that cell, and its energies at those charges are given the same changes. Any other charge takes the change of the nearest one that was repeated without a trapped carrier. Where its own hole is spread and not trapped, that state takes the change of the one without it.", "As the Fermi level rises through the gap, the defect's charge goes from +1 to −1. (+1/−1) lies 1.62 eV above the valence-band top and 5.10 eV below the conduction-band bottom. It takes more than one electron at once (negative U), and there the charge 0 lies 0.20 eV higher.", "Counting from the valence-band top, the study from r²SCAN's energies, in HSE06's gap of 5.7 eV, has (+1/−1) at 0.87 eV. That puts (+1/−1) 4.84 eV below HSE06's conduction-band bottom.", "At a charge of −1, it has 7 O at 2.22 to 2.45 Å, where Hf had 7 O at 2.04 to 2.30 Å. At a charge of +1, it has 7 O at 2.30 to 2.56 Å, where Hf had 7 O at 2.04 to 2.30 Å, and one O atom has moved 0.8 Å away from the defect's site, and two O have formed a bond of 1.45 Å.", "The defect's own relaxation in DD-RSH-CAM gained 0.08 eV at +1, 0.58 eV at 0 and 0.01 eV at −1.", "The following capture's numbers are only for information, and aren't settled, since one of its two states isn't counted as stable. At a charge of 0 the defect can capture an electron from the conduction-band bottom, which frees 5.30 eV. The atoms then move, by 3.3 amu^½ Å in mass-weighted distance, and give 1.36 eV to phonons, so the emission peaks at 3.93 eV. Of that relaxation, 0.29 eV is the correction for the cell's size, mostly for the ions' polarisation beyond it. The motion and its forces are only those within the cell. By the forces that set off that motion, the phonons' mean energy is 52 meV, and so the Huang–Rhys factor is 26. That makes the band 0.63 eV wide at half its height in the cold, and 0.72 eV at 300 K. The two states' parabolas cross 2.8 eV up, which is the classical barrier to capture without light. Any error in DD-RSH-CAM's gap passes into these energies. This capture is at the level (0/−1), 1.43 eV above the valence-band top and 5.30 eV below the conduction-band bottom. That isn't among the levels above, since the state at a charge of 0 misses being stable by 0.20 eV where it comes nearest. In that state, with one unpaired electron and 75% of the atoms' spin on one O, it has 7 O at 2.22 to 2.49 Å, where Hf had 7 O at 2.04 to 2.30 Å.", "Where La has a partly filled d or f shell, its levels are less sure, since its starting structures and spins come from semilocal functionals, and a hybrid too can misplace such a shell.", "The search didn't go past a charge of +1, at which two O are bonded to each other. Such a state can often take a further hole, so a higher charge may be stable."]}, "run_times": ["HSE06 single point, with a search for lower states, in our DFT code, 2 runs (96 atoms): 259 to 774 s each on 8 vCPUs (AMD EPYC).", "HSE06 relaxation, with a search for lower states, in our DFT code, 5 runs (96 atoms): 505 to 4,623 s each on 8 vCPUs (AMD EPYC, Intel Xeon).", "HSE06 band edges of the host in our DFT code (12 atoms): 17 s on 16 vCPUs (AMD EPYC).", "HSE06 relaxation of the host's own cell in our DFT code (12 atoms): 60 s on 8 vCPUs (Intel Xeon).", "HSE06 band edges of the host in our DFT code (12 atoms): 54 s on 8 vCPUs (Intel Xeon).", "DD-RSH-CAM single point, with a search for lower states, in our DFT code, 2 runs (96 atoms): 1,089 to 1,252 s each on 8 vCPUs (AMD EPYC, Intel Xeon).", "DD-RSH-CAM relaxation, with a search for lower states, in our DFT code, 5 runs (96 atoms): 1,147 to 7,825 s each on 8 vCPUs (AMD EPYC, Intel Xeon).", "DD-RSH-CAM band edges of the host in our DFT code (12 atoms): 31 s on 16 vCPUs (AMD EPYC).", "DD-RSH-CAM relaxation of the host's own cell in our DFT code (12 atoms): 119 s on 8 vCPUs (AMD EPYC).", "DD-RSH-CAM band edges of the host in our DFT code (12 atoms): 67 s on 8 vCPUs (AMD EPYC).", "HSE06 single point of a reference in our DFT code, 2 runs (2 to 4 atoms): 61 to 67 s each on 8 vCPUs (AMD EPYC).", "r²SCAN single point, with a search for lower states, in our DFT code, 3 runs (96 atoms): 56 to 160 s each on 8 vCPUs (AMD EPYC, Intel Xeon).", "r²SCAN single point of a reference in our DFT code, 2 runs (2 to 4 atoms): 5 to 7 s each on 8 vCPUs (AMD EPYC)."]}